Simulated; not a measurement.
{"material": "GaN with Ca on 16.7% of the cation sites and Si on 16.7% of the cation sites, as a (0001) film at -2% biaxial strain", "wanted": "its permittivity, stiffness and piezoelectric constants", "series": ["GaN with 8 X on cation sites and 8 Si on cation sites, in a cell of 48 formula units, as a film at -2% strain: the element X changes", "GaN with 8 Ca on cation sites and 8 X on cation sites, in a cell of 48 formula units, as a film at -2% strain: the element X changes", "GaN with n Ca on cation sites and n Si on cation sites, in a cell of 48 formula units, as a film at -2% strain: the number n changes", "GaN with 8 Ca on cation sites and 8 Si on cation sites, in a cell of 48 formula units, as a film: the strain changes"], "method": "Plane-wave PAW DFT in our DFT code, at 0 K, in a neutral periodic cell of 48 formula units, Ga32Ca8Si8N48, with a smooth cutoff centred at 570 eV (510 in HSE06). Structures were searched with the learned potential PET-MAD, and relaxed on the forces of r²SCAN+rVV10. The cations are in one fixed quasi-random arrangement. The film is a bulk cell with no surfaces, whose plane is held at this strain from the same composition's stress-free wurtzite phase (positive is tensile). Its height is free. Values in r²SCAN, PBEsol and LDA are each relaxed again in that functional, on its own lattice. Gaps are between the last filled and the first empty level on four k-points that include Γ, after a search for lower electronic states, and HSE06's are on the r²SCAN+rVV10 structures. Optical permittivities and Born charges are by perturbation theory, on k-points that our DFT code refines. The ions' harmonic response, the stiffness and the Berry phases are by finite differences on a shifted 2×2×2 k-mesh.", "definitions": "Permittivities are relative and at fixed strain, stiffnesses are at fixed field, and piezoelectric constants are the proper ones. All are those of one domain, with no part from moving walls, hopping defects or a change of phase. Axis 3 is c, from a cation to the anion that it bonds along c, and the tensors are averaged about it. d33f = e33/C33 and e31f = e31 − e33·C13/C33 are a clamped film's, kt² = e33²/(e33² + ε₀·ε33·C33), and the sound speed is the longitudinal one at open circuit. Stiffnesses are the slopes of the stress in the strained state, and C13 is that of σ3. The effective polar frequency is that at which one vibration with all the Born charges' strength would give the ions' part of the permittivity. The shifts are means along axis 3, for a field or a strain along it, and linearity is tested only there. Coordinations are Hoppe's effective ones.", "known_errors": ["Mean errors of r²SCAN+rVV10 against measurements at room temperature, with marks that were set beforehand: undoped wurtzites' stiffness, 5% on 15 values (mark 10%); undoped wurtzites' piezoelectric constants, 17% on 6 values (mark 20%); undoped wurtzites' static permittivity, 8% on 5 values (mark 15%); d33 in wurtzite alloys other than AlScN, 57% on 4 values (mark 30%), which misses; their gain in d33, 37% on 6 changes with doping (mark 50%); wurtzites' optical permittivity, 12% on 11 values (mark 10%) and 37% on 5 changes with doping (mark 50%), which misses.", "For GaN alone, the sizes were off by these amounts: static permittivity +0 to +1% (2 values); stiffness −2 to +5% (5 values); optical permittivity +1% (1 value).", "Most alloys' measured values are films' or resonators', and laboratories differ by up to about half, so that error may not all be the method's. Strained films, GaN's piezoelectric constants and hosts other than AlN, GaN and ZnO weren't checked against measurements.", "Against denser k-meshes, in three alloys, the semilocal permittivities, stiffnesses and e33 moved by 0.2% at most, and the shears' e by under 2%.", "In 8 polar cells VASP, along our DFT code's patterns of shifts, differed on average by 12.6% in the ions' part of ε33, 1.2% in e33 and 0.3% in C33.", "In 12 nitride alloys, the standard deviation between two or three quasi-random arrangements was 0 to 8% in e33, 1 to 12% in d33f and 0 to 5% in ε33."], "doubts": ["Some of these results are doubtful; see the notes after them."], "phases": {"wurtzite": {"static_permittivity_33": {"r²SCAN+rVV10": 11.84, "r²SCAN": 12.26, "PBEsol": 12.5, "LDA": 11.9}, "static_permittivity_11": {"r²SCAN+rVV10": 10.07, "r²SCAN": 10.1, "PBEsol": 10.67, "LDA": 10.36}, "optical_permittivity_33": {"r²SCAN+rVV10": 5.47, "r²SCAN": 5.45, "PBEsol": 5.96, "LDA": 5.82}, "optical_permittivity_11": {"r²SCAN+rVV10": 5.24, "r²SCAN": 5.22, "PBEsol": 5.72, "LDA": 5.59}, "e33_C_per_m2": {"r²SCAN+rVV10": 0.38, "r²SCAN": 0.19, "PBEsol": 0.39, "LDA": 0.53}, "e31_C_per_m2": {"r²SCAN+rVV10": -0.65, "r²SCAN": -0.66, "PBEsol": -0.63, "LDA": -0.65}, "e15_C_per_m2": {"r²SCAN+rVV10": -0.46, "r²SCAN": -0.44, "PBEsol": -0.45, "LDA": -0.48}, "d33f_pm_per_V": {"r²SCAN+rVV10": 1.19, "r²SCAN": 0.62, "PBEsol": 1.3, "LDA": 1.64}, "e31f_C_per_m2": {"r²SCAN+rVV10": -0.77, "r²SCAN": -0.72, "PBEsol": -0.76, "LDA": -0.83}, "thickness_coupling_kt2_percent": {"r²SCAN+rVV10": 0.4, "r²SCAN": 0.1, "PBEsol": 0.5, "LDA": 0.8}, "C33_GPa": {"r²SCAN+rVV10": 317, "r²SCAN": 308, "PBEsol": 301, "LDA": 324}, "C11_GPa": {"r²SCAN+rVV10": 306, "r²SCAN": 305, "PBEsol": 290, "LDA": 308}, "C12_GPa": {"r²SCAN+rVV10": 145, "r²SCAN": 141, "PBEsol": 138, "LDA": 148}, "C13_GPa": {"r²SCAN+rVV10": 106, "r²SCAN": 101, "PBEsol": 101, "LDA": 111}, "C44_GPa": {"r²SCAN+rVV10": 69, "r²SCAN": 70, "PBEsol": 65, "LDA": 68}, "sound_speed_along_c_km_per_s": {"r²SCAN+rVV10": 7.83, "r²SCAN": 7.72, "PBEsol": 7.64, "LDA": 7.83}, "gap_eV": {"r²SCAN+rVV10": 1.88, "r²SCAN": 1.87, "PBEsol": 1.45, "LDA": 1.67, "HSE06": 2.74}, "lattice_constants_A": {"r²SCAN+rVV10": [3.169, 5.276], "r²SCAN": [3.176, 5.288], "PBEsol": [3.173, 5.284], "LDA": [3.143, 5.236]}, "what_explains_them_in_r²SCAN+rVV10": {"c_over_a": 1.665, "mean_u": 0.3744, "least_and_most_buckling_of_a_column_A": [0.33, 0.85], "volume_per_cation_site_A3": 22.94, "density_g_per_cm3": 5.201, "by_element": {"Ga": {"coordination": 3.8, "bond_A": 1.93, "bader_charge_e": 1.65, "born_charge_11_33_e": [2.65, 2.78], "shift_against_N_pm_per_MV_per_cm": 0.3, "shift_against_N_pm_per_percent_of_strain": 0.37}, "Ca": {"coordination": 4.0, "bond_A": 2.238, "bader_charge_e": 1.44, "born_charge_11_33_e": [2.24, 2.26], "shift_against_N_pm_per_MV_per_cm": 0.32, "shift_against_N_pm_per_percent_of_strain": 2.24}, "Si": {"coordination": 3.8, "bond_A": 1.762, "bader_charge_e": 3.14, "born_charge_11_33_e": [3.16, 3.28], "shift_against_N_pm_per_MV_per_cm": 0.2, "shift_against_N_pm_per_percent_of_strain": 0.33}, "N": {"coordination": 3.3, "bond_A": 1.89, "bader_charge_e": -1.86, "born_charge_11_33_e": [-2.66, -2.77]}}, "mean_stress_in_the_plane_GPa": -7.3, "effective_polar_frequency_11_33_per_cm": [542, 492], "ions'_part_of_the_permittivity_33": {"linear": 6.37, "between fields of ±1 MV/cm": 6.38}, "with_the_ions_clamped": {"e33_C_per_m2": -0.82, "C33_GPa": 440}, "ions'_part_of_e33_C_per_m2": {"linear": 1.2, "between strains of ±0.5%": 1.19}}}}, "changes": {"from": "GaN with Ca on 16.7% of the cation sites and Si on 16.7% of the cation sites, as a (0001) film at 0% biaxial strain", "the wurtzite phase's static permittivity along c": {"r²SCAN+rVV10": -0.06, "r²SCAN": 0.04, "PBEsol": -0.09, "LDA": -0.1, "methods_agree_on_the_sign": "too close to tell"}, "the wurtzite phase's e33, in C/m²": {"r²SCAN+rVV10": -0.36, "r²SCAN": -0.4, "PBEsol": -0.37, "LDA": -0.37, "methods_agree_on_the_sign": "yes"}, "the wurtzite phase's d33 with its plane clamped, in pm/V": {"r²SCAN+rVV10": -1.37, "r²SCAN": -1.45, "PBEsol": -1.5, "LDA": -1.42, "methods_agree_on_the_sign": "yes"}, "the wurtzite phase's thickness coupling kt², in %": {"r²SCAN+rVV10": -1.4, "r²SCAN": -1.0, "PBEsol": -1.4, "LDA": -1.7, "methods_agree_on_the_sign": "yes"}, "the wurtzite phase's C33, in GPa": {"r²SCAN+rVV10": 28, "r²SCAN": 26, "PBEsol": 28, "LDA": 31, "methods_agree_on_the_sign": "yes"}}, "r²SCAN+rVV10_structure_of_the_wurtzite_phase": {"cell_A": [[9.506, 0.0, 0.0], [0.0, 10.976, 0.0], [0.0, 0.0, 10.552]], "fractional_positions": {"Ga": "0.9948 0.9963 0.9981; 0.1759 0.2462 0.0010; 0.0016 0.1567 0.2477; 0.0014 0.9970 0.4988; 0.1697 0.2565 0.5006; 0.0019 0.1686 0.7479; 0.1704 0.4223 0.7369; 0.9885 0.6640 0.2494; 0.1649 0.9113 0.2482; 0.0017 0.5006 0.5039; 0.0014 0.6650 0.7458; 0.1519 0.9053 0.7483; 0.3367 0.1584 0.2470; 0.4988 0.4197 0.2539; 0.5010 0.2583 0.4959; 0.3260 0.5003 0.0180; 0.4983 0.7321 0.0033; 0.5077 0.9150 0.2573; 0.5095 0.7498 0.4944; 0.5134 0.9056 0.7501; 0.8419 0.2550 0.9959; 0.6706 0.1688 0.2541; 0.6667 0.0045 0.5021; 0.8389 0.2484 0.4977; 0.6670 0.1784 0.7437; 0.8413 0.4161 0.7457; 0.6724 0.4949 0.0074; 0.8272 0.9146 0.2609; 0.6704 0.4988 0.4958; 0.8329 0.7522 0.5063; 0.6746 0.6633 0.7425; 0.8349 0.9281 0.7450", "Ca": "0.1576 0.4036 0.2489; 0.3246 0.9876 0.9845; 0.3291 0.9989 0.5042; 0.3392 0.1648 0.7501; 0.5087 0.4298 0.7654; 0.3352 0.6949 0.7564; 0.6493 0.0209 0.9952; 0.8232 0.7582 0.9856", "Si": "0.0011 0.4966 0.9982; 0.1619 0.7332 0.0054; 0.1510 0.7464 0.4911; 0.5032 0.2660 0.0117; 0.3337 0.6623 0.2525; 0.3264 0.5028 0.5027; 0.8328 0.4191 0.2451; 0.6683 0.6632 0.2593", "N": "0.9938 0.9887 0.1862; 0.1667 0.2174 0.1764; 0.0051 0.1651 0.4325; 0.1751 0.4291 0.4550; 0.0053 0.0056 0.6809; 0.1502 0.2615 0.6803; 0.0094 0.1663 0.9351; 0.1559 0.4191 0.9536; 0.9663 0.5034 0.1669; 0.1723 0.7344 0.1831; 0.0025 0.6646 0.4347; 0.1446 0.8886 0.4271; 0.0015 0.5025 0.6871; 0.1398 0.7526 0.6521; 0.0252 0.6432 0.9425; 0.1329 0.8728 0.9388; 0.3372 0.9870 0.2062; 0.5073 0.2536 0.1845; 0.3348 0.1917 0.4252; 0.4866 0.4361 0.4391; 0.3299 0.9657 0.7206; 0.5180 0.2557 0.6678; 0.3602 0.1925 0.9589; 0.4954 0.4184 0.9855; 0.3434 0.5168 0.2011; 0.5029 0.7297 0.2065; 0.3139 0.6640 0.4276; 0.5202 0.9074 0.4340; 0.3240 0.5095 0.6629; 0.5317 0.7513 0.6663; 0.3167 0.6641 0.9701; 0.5101 0.8797 0.9279; 0.6704 0.0030 0.2052; 0.8364 0.2671 0.1882; 0.6708 0.1737 0.4347; 0.8420 0.4168 0.4144; 0.6663 0.0089 0.6873; 0.8392 0.2522 0.6833; 0.6578 0.2188 0.9326; 0.8511 0.4254 0.9378; 0.6790 0.5054 0.2038; 0.8130 0.7435 0.2075; 0.6722 0.6616 0.4245; 0.8337 0.9171 0.4455; 0.6987 0.5076 0.6692; 0.8395 0.7552 0.6943; 0.6411 0.6388 0.9219; 0.8368 0.9443 0.9186"}}, "notes_on_the_results": {"doubts": ["The methods disagree widely on the wurtzite phase's d33 with its plane clamped, in pm/V: from 0.62 to 1.64."]}, "run_times": ["one phase's search with PET-MAD, and its r²SCAN+rVV10 relaxations in our DFT code, 2 runs (96 atoms): 204 to 275 s each on 8 vCPUs (AMD EPYC).", "one phase's r²SCAN+rVV10 relaxations in our DFT code as a clamped film, with starts and steps from PET-MAD (96 atoms): 314 s on 8 vCPUs (Intel Xeon).", "r²SCAN+rVV10 relaxations and responses to fields and strains, for 1 phase, in our DFT code (96 atoms): 117 s on one H100.", "the phases relaxed again in r²SCAN, in our DFT code, with steps from PET-MAD (96 atoms): 124 s on 8 vCPUs (Intel Xeon).", "r²SCAN relaxations and responses to fields and strains, for 1 phase, in our DFT code (96 atoms): 79 s on one H100.", "the phases relaxed again in PBEsol, in our DFT code, with steps from PET-MAD (96 atoms): 176 s on 8 vCPUs (Intel Xeon).", "PBEsol relaxations and responses to fields and strains, for 1 phase, in our DFT code (96 atoms): 71 s on one H100.", "the phases relaxed again in LDA, in our DFT code, with steps from PET-MAD (96 atoms): 410 s on 8 vCPUs (Intel Xeon).", "LDA relaxations and responses to fields and strains, for 1 phase, in our DFT code (96 atoms): 59 s on one H100.", "HSE06 single points in our DFT code, with a search for lower electronic states (96 atoms): 12 s on one H100."]}